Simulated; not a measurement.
{"formula": "KAuThSe3", "space_group": "Cmcm", "property": "Mössbauer parameters", "of": {"nucleus": "197Au"}, "method": {"name": "r²SCAN+rVV10", "program": "dft", "known_error": "Those of linear gold(I) were 11 to 38% too small, and those of square-planar gold(III) up to 1.9 mm/s off, most of all where the measured one is near zero."}, "notes": ["Spin–orbit coupling is left out, which can move the gradients at and beside Au and Th. In our tests it moved some heavy elements' by next to nothing, and Bi's in Bi₂Se₃ by over half.", "The remaining notes are on the crystal's structure and ground state.", "The gap in r²SCAN+rVV10 is typically 20 to 30% too narrow, by our tests."], "structure": {"cell": {"a": 4.243, "b": 14.418, "c": 10.884}, "sites": [["K", "4c", 0, 0.2488, 0.25], ["Au", "4c", 0, 0.5382, 0.25], ["Th", "4a", 0, 0, 0], ["Se", "4c", 0, 0.9236, 0.25], ["Se", "8f", 0, 0.3643, 0.5506]], "relaxed_in": "r²SCAN+rVV10", "starting_structure": "a calculated one from the Open Quantum Materials Database"}, "values": {"sites": {"Au": {"isomer_shift_mm_per_s": null, "quadrupole_splitting_mm_per_s": -1.03, "Vzz_1e21_V_per_m2": -9.44, "asymmetry": 0.41, "Vzz_axis": "along c"}}}, "ground_state": {"method": "r²SCAN+rVV10", "program": "dft", "energy_above_hull_meV_per_atom": 7, "magnetic_order": "none"}, "notes_on_the_results": {"notes": ["The parameters are for atoms at rest. Velocities are for the γ ray of 77.3 keV. The splitting has the sign of eQVzz, for the ground level's tabulated quadrupole moment Q of +547 mb (Stone, IAEA, INDC(NDS)-0833, 2021).", "At Au the isomer shift comes out as −0.82 mm/s.", "By Löwdin's projections in the DFT code, Au's d orbitals hold 9.71 electrons, and dxy + dx²−y² − (dxz + dyz)/2 − dz² is +0.06, with z along the axis of Vzz. These counts move charge from anions to cations, so they compare only between sites with like neighbours, and to about 0.03 electron. A positive imbalance makes Vzz more positive, but uneven p orbitals, which aren't counted, often outweigh it.", "The isomer shift is against a source in Pt, from the density at the nucleus by a straight line that is fitted to the measured shifts of 12 sites. It misses those by nearly a fifth of their range, so the shift isn't given as a value."]}, "run_times": {"this_property": ["r²SCAN+rVV10 single point with electric field gradients (12 atoms, 108 k-points): 23 s on 4 vCPUs (Intel Xeon).", "r²SCAN+rVV10 single point (12 atoms, 108 k-points): 62 s on 4 vCPUs (Intel Xeon).", "Together these used 5.7 vCPU-minutes."]}}